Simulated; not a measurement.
{"formula": "Cs2CrF6", "space_group": "Fm-3m", "property": "lattice thermal conductivity", "of": {"temperature_K": 600}, "method": {"name": "the phonons' Boltzmann equation with three-phonon, four-phonon and isotope scattering but none by spins, and wave-like tunnelling between branches, on forces from r²SCAN+U", "program": "The DFT code, phono3py 4.13 and FourPhonon 1.3, with our own scripts for the force constants", "known_error": "Our test against measurement left out runs that failed such a check."}, "notes": ["The crystal is taken as perfectly ordered, and any mixing of its elements on one kind of site, as in a solid solution, would usually lower the conductivity, and greatly if their masses differ widely.", "Wavevectors q are in the reciprocal axes of the conventional cell.", "The remaining notes are on the crystal's structure and ground state.", "In our tests on five chlorides and bromides, the gap in r²SCAN with a U was up to 1.5 eV too narrow. We have tested no fluoride, whose gap may be several eV too narrow.", "r²SCAN+U can choose the wrong magnetic order, or give one to a crystal that really has none."], "caution": "Some of these results are doubtful; see the notes after them.", "values": {"conductivity_W_per_m_K": null}, "structure": {"cell": {"a": 8.959}, "sites": [["Cs", "8c", 0.25, 0.25, 0.25], ["Cr", "4a", 0, 0, 0], ["F", "24e", 0.2044, 0, 0]], "relaxed_in": "r²SCAN+U (U = 1 eV on Cr)", "starting_structure": "a calculated one from the Materials Project"}, "ground_state": {"method": "r²SCAN+U", "program": "dft", "energy_above_hull_meV_per_atom": 0, "magnetic_order": "ferromagnetic", "kind_of_order_is_decided_in_this_method": false}, "notes_on_the_results": {"notes": ["Those differ slightly, which adds to the error of any difference between the runs, and can by itself fail a check.", "The conductivity isn't settled, since the fitted force constants miss the cubic forces by 35.0%, where the limit is 25%. That is a failure of the fit, which in a magnet or a metal can come of the electrons changing their state as the atoms move.", "In displacements as large as thermal motion's at 600 K the cubic forces are 33.3% of the harmonic ones, and we trust force constants of the lattice at rest only up to 30%. Its phonons' widths are on average 28.1% of their frequencies, counting none as over 100%, where we trust this perturbation theory only up to 8%. Without four-phonon scattering, whose calculated rates are unsure once they are so high, the mean width would be 6.3%. The solution itself came to 0.72 W/(m K), as a mean over directions. That and the figures below may be far off, and count as no values. In our tests, crystals that were too anharmonic mostly came out at 0.4 to 0.9 times their measured conductivities, but CuI at 4 times. The force constants were fitted to the forces in 56 randomly displaced supercells, with Born charges found by perturbation theory with PBEsol+U, on the crystal as relaxed in that, with a U of 2.8 eV on Cr.", "The forces are those of the ferromagnetic state that was calculated, at 0 K. Its spins or orbitals then have less symmetry than the crystal, so the fit averages the force constants over their domains, and misses the harmonic forces by 9.0%. Heat that the spins carry is left out, and so is their scattering of phonons. That scattering would lower the lattice's part, above all where the spins are disordered. In our test at 300 K, MnF₂, MnO and MnTe, and NiO and Fe₂O₃ with a U, came out at 0.7 to 1.4 times their measured conductivities, but Cr₂O₃ at 3.4 times.", "The heat capacity is 1.99 MJ/(m³ K). In displacements as large as classical thermal motion's, the cubic forces are 33% of the harmonic ones. The strongest bonds set that figure, which says little of a loosely held atom. Over all the modes, most of which carry little heat, the phonons' widths are on average 28.1% of their frequencies, and would be 6.3% without four-phonon scattering. Four-phonon collisions make 21% of the scattering of those that carry the heat.", "Half of the heat is carried by phonons below 31 cm⁻¹, and nine tenths below 65, in a spectrum that reaches 641 and whose widest gap runs from 406 to 576. Half is carried by free paths of over 3.5 nm, in modes that hold 1.9% of the heat capacity. Half is carried by phonons that are faster than 1.5 km/s, and half by those that live longer than 1.9 ps. These medians follow whichever modes still carry the heat, so more scattering can raise them.", "By frequency, 30% of the heat is carried below 20 cm⁻¹, and from there, in steps of 10 cm⁻¹, the shares are 19, 13, 17, 9, 6 and 2%, with 5% above 80. By branch, counted from the lowest at each wavevector, the first 6 carry 28, 25, 30, 2, 4 and 6%, and the other 21 together 5%.", "These are the 8 modes with the largest shares of the heat on this mesh of 1,331 wavevectors, each with its number of equivalent wavevectors, its frequency, speed and lifetime, and their joint share: branch 3 at q = (1/11, 1/11, 1/11), ×8, 15 cm⁻¹, 2.5 km/s, 15 ps, 7.2%; branch 3 at q = (2/11, 0, 0), ×6, 15 cm⁻¹, 2.3 km/s, 13 ps, 3.5%; branch 3 at q = (3/11, 1/11, 1/11), ×24, 27 cm⁻¹, 2.5 km/s, 2.9 ps, 2.8%; branch 1 at q = (3/11, 1/11, 1/11), ×24, 11 cm⁻¹, 1.4 km/s, 6.9 ps, 2.4%; branch 1 at q = (5/11, 3/11, 1/11), ×48, 20 cm⁻¹, 1.6 km/s, 3.2 ps, 2.3%; branch 3 at q = (2/11, 2/11, 0), ×12, 24 cm⁻¹, 2.5 km/s, 4.3 ps, 2.2%; branch 3 at q = (5/11, 3/11, 1/11), ×48, 48 cm⁻¹, 2.1 km/s, 1.8 ps, 2.1%; branch 2 at q = (3/11, 1/11, 1/11), ×24, 13 cm⁻¹, 1.3 km/s, 6.6 ps, 1.9%. The modes nearest Γ also stand for the longer waves that the mesh misses, so their shares, and those of the lowest frequencies, depend on the mesh. The four-phonon rates are sampled at random, so the lifetime and share of a mode that is scattered mostly that way can be far off.", "It would be 19% higher without four-phonon scattering, the same with one isotope of each element, and 1% lower by relaxation times, which treat every collision as resisting the flow. Tunnelling between modes gives 53% of it, or 0.39 W/(m K), which is left out of the shares of the heat above. Our own correction for the longest sound waves, which phono3py's mesh samples poorly, gives 3% of the conductivity. In grains of 100 nm, whose walls scatter every phonon, it is 0.70 W/(m K), or 97% as much. That includes 0.39 W/(m K) of tunnelling, which was calculated again with the walls' scattering added to the modes' widths. Of the heat in those grains, tunnelling aside, half is carried below 32 cm⁻¹ and nine tenths below 65, and the lowest three branches carry 83%. Tunnelling isn't calculated again for the mean values without four-phonon scattering and with one isotope of each element, but is held at 0.39 W/(m K).", "By the fitted force constants, the lowest optical mode at Γ is 64 cm⁻¹, with 100% of its kinetic energy on Cs; and the lowest mode of the waves that double the cell, at L, is 32 cm⁻¹, moving the atoms mostly across the wavevector, with 61% of its kinetic energy on Cs, 26% on F and 13% on Cr. Under 40 cm⁻¹ the fit can be off by tens of cm⁻¹, and can hide a weak instability. A mode can be low because its atoms are heavy, so these shares needn't show which atom is held most loosely.", "At 600 K its phonons are strongly damped. Heat then also shifts their frequencies, which is left out, and can change the value by a third or more.", "A separate calculation of its harmonic spectrum, by frozen waves, found no imaginary mode at its own wavevectors.", "The remaining notes are on the crystal's structure and ground state.", "The magnetic order is undecided, since the lowest states are too close to rank with confidence."]}, "run_times": {"this_property": ["Drawing of randomly displaced supercells: 1 s on 4 vCPUs (Intel Xeon).", "r²SCAN+U single point, 57 runs (spin-polarised): from 28 s (27 atoms, 12 k-points) to 3.8 min (45 atoms, 12 k-points) on 16 vCPUs, summing to 76 min.", "r²SCAN+U single point, 3 runs (45 atoms, spin-polarised): from 12 min (9 k-points) to 34 min (12 k-points) on 16 vCPUs (AMD EPYC), summing to 58 min.", "PBEsol+U single point, 4 runs (9 atoms, spin-polarised): from 5 s (3×3×3 k-mesh, light settings) to 8 s (4×4×4 k-mesh) on 4 vCPUs (AMD EPYC), summing to 27 s.", "PBEsol+U search for the lowest filling of the orbitals, 2 runs (9 atoms, 16 k-points, spin-polarised, light settings): 4 to 11 s each on 4 vCPUs (AMD EPYC).", "PBEsol+U relaxation (9 atoms, 4×4×4 k-mesh, spin-polarised, 6 steps): 16 s on 4 vCPUs (AMD EPYC).", "PBEsol+U relaxation (9 atoms, 6×6×6 k-mesh, spin-polarised, 2 steps): 8 s on 16 vCPUs (AMD EPYC).", "PBEsol+U single point with band energies, 2 runs (9 atoms, 6×6×6 k-mesh, spin-polarised): 16 s (bands at 24 k-points) and 21 s (bands at 60 k-points) on 4 vCPUs (AMD EPYC).", "PBEsol+U DFPT permittivity and Born charges with their ground state (9 atoms, 5×5×5 k-mesh, further k-points of its own for the field's response, spin-polarised): 20 s on 16 vCPUs (AMD EPYC).", "phono3py and FourPhonon, phonon Boltzmann transport with three-phonon scattering and randomly sampled four-phonon processes, after a fit of force constants to given forces (9 atoms, 1,331 three-phonon q-points): 79 s on 16 vCPUs (AMD EPYC).", "Together these used 36 vCPU-hours."]}}